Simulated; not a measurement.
{"formula": "MgAg2In", "space_group": "P6_3/mmc", "property": "relaxed structure and formation energy", "method": {"name": "r²SCAN", "program": "dft", "known_error": "On alloys and other crystals with few anions or none in our tests, it missed measured formation enthalpies by 0.05 eV per atom and volumes by 1.5% on average. Its competing phases and elements may have used any of our builds. Put on one zero, their energies agreed within 0.13 meV per atom in nine of ten, but about one magnetic run in fifty ended in another state."}, "notes": ["A learned potential took the relaxation's first steps, and DFT finished it. No distortion of lower symmetry was looked for, except any that an order of spins or orbitals brings, so the crystal may be unstable against one.", "The hull is built from a list of measured and predicted phases of these elements, in the same method. Most of those were relaxed by a learned potential and then loosely by DFT, which in a few left the potential's cell as it was.", "In our tests the cohesive energies of 22 transition metals missed by 0.4 eV per atom on average, and a compound carries its elements' errors in proportion.", "The states at the Fermi level are averaged over about 0.1 eV.", "The formation energy is relative to hcp Mg, fcc Ag and tetragonal In."], "values": {"formation_energy_eV_per_atom": -0.144, "energy_above_hull_meV_per_atom": 15, "cohesive_energy_eV_per_atom": 2.61, "band_gap_eV": 0.0, "states_at_fermi_level_per_eV_per_atom": 0.22, "unenhanced_sommerfeld_coefficient_mJ_per_K2_per_mol_of_atoms": 0.51, "density_g_per_cm3": 7.49, "volume_Å3_per_atom": 19.67, "magnetic_order": "none", "dimensions_of_bonding": 3, "is_polar": false, "nearest_neighbours_Å": {"Ag–Ag": 2.75, "Mg–Ag": 2.78, "Ag–In": 2.81}, "neighbours": {"Mg": "6 Ag at 2.78 Å and 6 In at 3.41 Å", "Ag": "4 Ag (1 at 2.75 and 3 at 3.05 Å), 3 Mg at 2.78 Å and 4 In (1 at 2.81 and 3 at 3.02 Å)", "In": "8 Ag (2 at 2.81 and 6 at 3.02 Å) and 6 Mg at 3.41 Å"}, "lowest_mixture_of_other_formulas": [{"formula": "Mg2Ag3In", "space_group": "P-3m1", "share_of_atoms": 0.5, "formation_energy_eV_per_atom": -0.178, "structure_is_by_analogy": true}, {"formula": "Mg3Ag7In2", "space_group": "I4/mmm", "share_of_atoms": 0.333, "formation_energy_eV_per_atom": -0.15, "structure_is_from": "Alexandria"}, {"formula": "AgIn2", "space_group": "Fm-3m", "share_of_atoms": 0.167, "formation_energy_eV_per_atom": -0.066, "structure_is_by_analogy": true}], "energy_above_that_mixture_meV_per_atom": 6}, "structure": {"cell": {"a": 4.66, "c": 8.365}, "sites": [["Mg", "2a", 0, 0, 0], ["Ag", "4f", "1/3", "2/3", 0.5859], ["In", "2c", "1/3", "2/3", 0.25]], "relaxed_in": "r²SCAN", "before_relaxation": {"source": "a calculated one from the Open Quantum Materials Database", "space_group": "P6_3/mmc", "cell": {"a": 4.67, "c": 8.452}, "sites": [["Mg", "2a", 0, 0, 0], ["Ag", "4f", "1/3", "2/3", 0.5864], ["In", "2c", "1/3", "2/3", 0.25]]}}, "notes_on_the_results": {"notes": ["The crystal lies 15 meV per atom above another structure of this formula, one from the Materials Project in space group Fm-3m. That structure has a formation energy of −0.159 eV per atom and 18.7 Å³ per atom, and is listed with 4 atoms in its primitive cell. On its own mesh of k-points, that structure's gap is zero in r²SCAN. The Materials Project or the COD lists a sample in that space group.", "The AgIn₂ in the mixture lies 19 meV per atom below a measured form, which is in space group I4/mcm (COD 1509415).", "No lower state came from starting with parallel spins."]}, "run_times": {"relaxation_and_ground_state": ["The learned potential PET-MAD, first guess at the structure, which DFT may not use (8 atoms): 12 s on 4 vCPUs (Intel Xeon).", "r²SCAN single point, 5 runs (8 atoms): from 8 s (75 k-points, spin-polarised) to 14 s (726 k-points) on 4 vCPUs (Intel Xeon), summing to 55 s.", "r²SCAN relaxation (8 atoms, 320 k-points, 4 steps): 17 s on 4 vCPUs (Intel Xeon).", "r²SCAN relaxation (8 atoms, 726 k-points, 4 steps): 7 s on 16 vCPUs (AMD EPYC).", "r²SCAN single point with band energies (8 atoms, 405 k-points, bands at 128 k-points): 19 s on 4 vCPUs (Intel Xeon).", "Together these used 8.7 vCPU-minutes."]}}